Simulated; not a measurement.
{"formula": "YSi2", "space_group": "I4_1/amd", "property": "dilute substitutional solute", "of": {"solute": "Al"}, "method": {"name": "r²SCAN supercell, relaxed in a fixed cell and corrected for its strain", "program": "dft", "known_error": "In pure non-magnetic metals, plain r²SCAN missed 22 measured heats of solution by 0.13 eV on average and up to 0.5, 32 changes of volume by 0.6 Å³ and up to 3.8, with transition metals' the worst, and 18 bindings with a vacancy by 0.07 eV and up to 0.2, and all three heats at saturation were 0.3 to 0.7 eV too high; no compound was checked."}, "notes": ["One atom of Al took the place of one of Si or Y in a supercell of 54 atoms that repeats every 11.1 Å, and the atoms were relaxed in the fixed cell. Each of two unlike sites was calculated.", "No site between the atoms was calculated. Each relaxation kept its starting symmetry, so a lower form with less would have been missed. Zero-point motion and the entropy of vibrations are left out.", "Only the kinds of vacancy beside the solute were calculated, and the host's commonest may be another."], "caution": "The crystal's structure or ground state is in some doubt; see the notes after the results.", "values": {"replaces": "Si", "heat_of_solution_from_its_element_eV": -0.18, "chemical_potential_of_the_replaced_atom_for_that_heat_from_its_element_eV": 0.0, "heat_of_solution_at_saturation_eV": -0.11, "change_of_volume_Å3_per_solute_atom": 3.4, "strongest_binding_with_a_neighbouring_vacancy_eV": -0.01, "that_vacancy_is_of": "Si"}, "structure": {"origin_choice": 2, "cell": {"a": 4.01, "c": 14.324}, "sites": [["Y", "4a", 0, 0.75, 0.125], ["Si", "8e", 0, 0.25, 0.2922]], "relaxed_in": "r²SCAN", "starting_structure": "a calculated one from the Materials Project"}, "ground_state": {"method": "r²SCAN", "program": "dft", "energy_above_hull_meV_per_atom": 78, "magnetic_order": "none"}, "notes_on_the_results": {"notes": ["Its heat of solution on Si is −0.18 eV, counted from fcc Al (space group Fm-3m), so dissolving it gives off heat. That is for the growth of the host that favours the solute most, with a chemical potential, counted from the element at 0 K, of 0.00 eV for Si, in equilibrium with solid Y₃Si₅ from our own calculations. It would be 1.86 eV on Y, in the growth that favours each. At saturation the heat on Si is −0.11 eV, with chemical potentials, counted from the elements at 0 K, of −0.07 eV for Al and 0.00 eV for Si, in equilibrium with solid YAlSi from the Materials Project. With little or no cost even then, it may dissolve far beyond the dilute limit, or form a compound that isn't listed. The host lies 78 meV per atom above its competing phases, which set the chemical potentials. Its own atoms' are on average that much higher, and one element's may be several times that, which would shift the heats.", "Relaxing moves the nearest atoms: 3 Si by 0.03 Å outwards on average. By the cell's stress and the host's bulk modulus, each atom of Al would swell the crystal by 3.4 Å³, or 18% of a mean atom's volume. No moment was put on the solute.", "Its binding energy with a vacancy of Si at 2.37 Å is −0.01 eV, which is too little to tell from none. There the Al, which is on Si, moves 0.64 Å towards the empty site, which is 27% of the way. With other neighbours it is −0.16 eV for Si at 2.34 Å. Each is counted from the solute and the vacancy in cells of their own, with every cell corrected for its strain.", "The remaining notes are on the crystal's structure and ground state.", "Learned potentials relaxed some other structures of this formula and put them higher, and DFT didn't calculate them, so one may still be lower."]}, "run_times": {"this_property": ["Choice of a supercell: 2 s on 16 vCPUs (Intel Xeon).", "r²SCAN single point, 3 runs (6 atoms, 1,152 k-points): 6 to 14 s each on 4 vCPUs, summing to 32 s.", "r²SCAN single point, 5 runs (128 k-points): from 58 s (54 atoms) to 1.9 min (53 atoms) on 16 vCPUs (AMD EPYC), summing to 6.9 min.", "r²SCAN relaxation in a fixed cell, 10 runs (16 k-points): from 19 s (54 atoms, 4 steps) to 52 s (53 atoms, 8 steps) on 16 vCPUs (AMD EPYC), summing to 5.0 min.", "Together these used 3.2 vCPU-hours.", "Its runs, timed or not, include those on the perfect crystal, but not any shared ones behind its elements' energies and its competing phases."]}}